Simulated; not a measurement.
{"step": "MoO(OH)Cl2* → MoOCl2* + OH*", "face": "β-Mo₂N(001)", "about": "Part of a network of reactions for the thermal atomic layer deposition of Mo2N on itself. The slab was cut from the crystal at rev-vdW-DF2's lattice (a = 4.244, c = 7.987 Å), and is 10.3 Å thick, with its lowest 67% of atoms held and Mo and N outermost. In rev-vdW-DF2 it had the lowest surface energy of 12 endings with the film's own formula, of 8 low-index faces that aren't polar, each in its smallest cell. In rev-vdW-DF2's tests of this slab with Cl, CO and an adatom, a finer k-mesh than the energies' moved an energy of adsorption by up to 0.03 eV (1.3%), a wider cell (where the site was the same) by 0.01 eV (0.4%), and more held layers by 0.01 eV (0.6%), where the percentages are of those energies' mean size. In rev-vdW-DF2 3.5% of the bulk crystal's phonon modes are imaginary, down to 125i cm⁻¹, so it may distort, though this slab didn't. By that functional's static energies this ending would take up more N wherever the film is stable, so a lone fragment here binds to a face that would probably be partly covered. Vibrations are taken on a rigid slab, so by the reduced mass the stretch of a bond to one of its N, other than H's, can be a quarter or more too low. The film is taken to be this form of the crystal, though it may grow in another, or be amorphous.", "method": "Plane-wave PAW DFT in our DFT code. rev-vdW-DF2 made the structures and vibrations, from starts that learned potentials proposed, and r²SCAN+rVV10, optB88-vdW and RPBE are single points on those structures. optB88-vdW is close kin to rev-vdW-DF2, so their agreement shows little, and RPBE has no dispersion, so it binds large fragments too weakly. A star marks what is adsorbed. Each fragment is alone in its cell on a clean face, where a film that grows is crowded and rough. Energies are electronic, with no zero-point energy unless they say so. The slab is Mo72N36, with its lowest 72 atoms held, in a cell of 1.08 nm² by 25 Å, with a dipole correction. Its k-mesh is 2×2 shifted for structures and 3×3 shifted for energies, which are extrapolated from a Gaussian smearing of 0.2 eV. Each energy had a search for lower electronic states. rev-vdW-DF2's also tested for a magnet, and the other methods have spin only where it found one. Wavenumbers are with the slab held still, so by the reduced mass the stretch of a bond to one of its atoms is too low, by up to about half where that atom is much the lighter. Reactants and products are each at their lowest found, and apart, from runs that aren't among those timed here. Atoms count as bonded within 1.22 times the sum of their covalent radii plus 0.1 Å, and hollows of different stacking aren't told apart.", "search": "The learned potential PET-MAD began 18 scans and 40 guesses with the bonds half made, and refined the lowest, which it also tried at 24 other places. Another learned potential climbed from 32 copies of the lowest tops. DFT tried 3 of the lowest paths, and a lower one may exist. Moves between sites and conformers are taken to be faster than the step. One calculator jumped between all these structures, which is the likely cause of any warning on its trajectory's energy.", "known_errors": ["Against 15 barriers of small molecules on Ru, Rh, Ir and NiAl, derived from measurements (three are those of functionals that match molecular beams, one of them RPBE), the mean absolute error was 0.41 eV (46% of the mean size) in rev-vdW-DF2, 0.50 (55%) in r²SCAN+rVV10, 0.35 (39%) in optB88-vdW and 0.16 (18%) in RPBE. On average rev-vdW-DF2 put the 7 from the gas 0.56 eV (77%) too low, the 5 splittings on the surface 0.29 eV (31%) too low and the 3 recombinations 0.28 eV (22%) too high. In rev-vdW-DF2, 29 differences between them of over 0.2 eV (0.87 on average) were 58% off, and 86% had the right sign. So rev-vdW-DF2 missed our pass mark (0.2 eV and 25%, with differences under 50% off and 85% right in sign). RPBE met it. Trends between faces are barely tested. No measured case had a halogen, a precursor or a large ligand, or was on Mo or a silicide.", "In all 26 whole reactions that were checked against tabulated enthalpies (of metal halides, carbonyls and RuO₄), all four methods put the way from the gaseous precursor to the film too far uphill, by a mean 1.6 to 1.9 eV a molecule (47% to 57% of the mean size). Their spread doesn't show this error, and how it's shared among the steps is unknown.", "A random 162 steps were searched again on PET-MAD alone, about three times as hard and from another seed. In rev-vdW-DF2 its top was over 0.1 eV lower (about 14% of a typical barrier) in 24, and that much higher in 11. Only 10 of the lower ones were converged saddles that lead to the products, and those were at most 0.5 eV lower.", "As a test of the program alone, VASP made r²SCAN+rVV10 single points on the same structures for 1099 steps of smaller fragments without spin. Its barriers differed from our DFT code's by a mean 0.004 eV (0.6% of their mean size), and by at most 0.03."], "outcome": "The top is a saddle that was converged on DFT's forces, with a negative curvature along its mode. DFT relaxations from its two sides gave the structures before and after it. Those could stop at 0.05 eV/Å, so either may be a shelf and no true minimum.", "top_above_the_reactants_eV": {"rev-vdW-DF2": 1.16, "r²SCAN+rVV10": 1.05, "optB88-vdW": 1.15, "RPBE": 1.09, "range": "0.11 eV, 10% of their mean size (0.11 eV without RPBE)"}, "reaction_energy_eV": {"rev-vdW-DF2": 0.86, "r²SCAN+rVV10": 0.92, "optB88-vdW": 0.83, "RPBE": 0.84, "range": "0.09 eV, 10% of their mean size (0.09 eV without RPBE)", "signs": "agree"}, "rates": {"about": "By transition-state theory, at kT/h over the highest in free energy of the top and the two sides, with no tunnelling, diffusion or count of equivalent paths. Where two fragments meet, a constant is per site, and is to be multiplied by both coverages. The adsorbate's atoms vibrate harmonically on a rigid slab, with imaginary modes and those under 50 cm⁻¹ raised to that, which understates the entropy of what is loosely bound.", "°C": [200, 300, 400], "forward": {"rev-vdW-DF2_zero_point_change_to_the_top_eV": -0.05, "rev-vdW-DF2_prefactor_over_the_top_at_300_°C_per_s": "2.1e+13", "log10_rate_constant_per_s": {"rev-vdW-DF2": [1.5, 3.6, 5.1], "r²SCAN+rVV10": [2.7, 4.6, 6.0], "optB88-vdW": [1.6, 3.7, 5.2], "RPBE": [2.2, 4.2, 5.6], "range": [1.2, 1.0, 0.9], "range_without_RPBE": [1.2, 1.0, 0.9]}}, "backward": {"rev-vdW-DF2_zero_point_change_to_the_top_eV": -0.02, "rev-vdW-DF2_prefactor_over_the_top_at_300_°C_per_s": "5.6e+12", "log10_rate_constant_per_s": {"rev-vdW-DF2": [9.7, 10.3, 10.7], "r²SCAN+rVV10": [11.7, 11.9, 12.0], "optB88-vdW": [9.6, 10.1, 10.6], "RPBE": [10.3, 10.7, 11.1], "range": [2.1, 1.8, 1.4], "range_without_RPBE": [2.1, 1.8, 1.4]}}}, "in_rev-vdW-DF2": {"apart": {"MoO(OH)Cl2*": "Mo to 4 Mo; Cl to 1 Mo (×2); O to 1 Mo (×2)", "MoOCl2*": "Mo to 4 Mo; Cl to 1 Mo (×2); O to 1 Mo", "OH*": "O to 2 Mo"}, "along_the_path": {"before": {"eV_against_the_top_on_the_structures_mesh": -1.16, "parting_Mo1–O4_Å": 2.06, "bonded": "Mo to 4 Mo; Cl to 1 Mo (×2); O to 1 Mo (×2)"}, "top": {"eV_against_the_top_on_the_structures_mesh": 0.0, "parting_Mo1–O4_Å": 3.17, "bonded": "Mo to 4 Mo; Cl to 1 Mo (×2); O to 1 Mo (×2)"}, "after": {"eV_against_the_top_on_the_structures_mesh": -0.3, "parting_Mo1–O4_Å": 3.69, "bonded": "Mo to 4 Mo; Cl to 1 Mo (×2); O to 2 Mo; O to 1 Mo"}}, "at_the_top": {"bonds_to_the_slab_Å": {"Mo1–Mo(s)": [2.61, 2.73, 2.89, 2.91], "Cl2–Mo(s)": [2.49], "Cl3–Mo(s)": [2.5], "O4–Mo(s)": [2.03], "O6–Mo(s)": [2.04]}, "own_bonds_Å": {"Mo1–Cl2": 2.45, "Mo1–Cl3": 2.47, "O4–H5": 0.98, "Mo1–O6": 1.8}, "bader_charge_e": -1.52, "bader_charges_e": {"Mo1": 1.13, "Cl2": -0.57, "Cl3": -0.56, "O4": -1.11, "H5": 0.52, "O6": -0.93}, "work_function_eV": {"clean": 4.15, "with_it": 4.49}, "d_band_centre_of_the_bonded_atoms_when_clean_eV": -0.3, "moment_of_the_cell_μB": 0.38, "largest_move_of_a_slab_atom_Å": 0.18, "wavenumbers_cm-1": "149i 84 93 104 140 158 174 183 202 239 258 293 378 407 466 699 733 3608", "structure_Å": "Mo1 0.00 0.00 1.60; Cl2 -1.89 -1.44 2.19; Cl3 1.48 -1.87 2.26; O4 -2.55 1.87 1.61; H5 -2.36 2.73 2.05; O6 1.12 1.41 1.76; Mo(s) 1.28 1.53 -0.26; Mo(s) -1.68 -1.43 -0.29; Mo(s) 1.27 -1.41 -0.19; Mo(s) -1.68 1.53 -0.18"}}, "doubts": ["Some of these results are doubtful; see the notes after them."], "notes_on_the_results": {"doubts": ["The top has a moment in r²SCAN+rVV10 that differs from rev-vdW-DF2's by over 2 μB, so that energy may include the slab's own magnetism."]}, "run_times": ["a search for a fragment's poses with the learned potential PET-MAD (114 atoms): 1,601 s on 16 vCPUs (AMD EPYC).", "a search for a step's saddles with the learned potential PET-MAD (114 atoms): 1,313 s on 16 vCPUs (Intel Xeon).", "rev-vdW-DF2 search for a saddle and its ends in our DFT code, with the learned potential PET-MAD choosing the steps (114 atoms): 1,660 s on 16 vCPUs (AMD EPYC).", "rev-vdW-DF2 relaxation of a slab in our DFT code (108 atoms): 56 s on 16 vCPUs (AMD EPYC).", "rev-vdW-DF2 single point on a slab in our DFT code, with a search for lower electronic states, 3 runs (108 to 114 atoms): 35 to 736 s each on 16 vCPUs (AMD EPYC, Intel Xeon).", "r²SCAN+rVV10 single point on a slab in our DFT code, with a search for lower electronic states (108 atoms): 332 s on 16 vCPUs (Intel Xeon).", "optB88-vdW single point on a slab in our DFT code, with a search for lower electronic states (108 atoms): 247 s on 16 vCPUs (Intel Xeon).", "RPBE single point on a slab in our DFT code, with a search for lower electronic states (108 atoms): 180 s on 16 vCPUs (Intel Xeon).", "searches for saddles and their ends with a learned potential, and not DFT (114 atoms): 25 s on one shared H100.", "r²SCAN+rVV10 single point on a slab in our DFT code, with a search for lower electronic states (114 atoms): 1,298 s on 32 vCPUs (AMD EPYC).", "optB88-vdW single point on a slab in our DFT code, with a search for lower electronic states (114 atoms): 1,378 s on 32 vCPUs (Intel Xeon).", "RPBE single point on a slab in our DFT code, with a search for lower electronic states (114 atoms): 238 s on 32 vCPUs (Intel Xeon).", "rev-vdW-DF2 force constants of an adsorbate by finite differences in our DFT code (114 atoms): 769 s on 16 vCPUs (AMD EPYC)."]}